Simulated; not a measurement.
{"formula": "YAu2Zn2Ga2", "space_group": "R-3m", "property": "Bader charges", "method": {"name": "r²SCAN, with Bader's analysis of the density", "program": "our DFT code", "known_error": "In our tests on over 100 crystals, our DFT code's and VASP's mean charges of an element differed by 0.01 e in the median, and by about 0.3 e at most, in perchlorates, where our DFT code's match a calculation with all the electrons."}, "notes": ["A Bader charge is not an oxidation state: in a salt it's usually smaller, and in an alloy it also counts how the atoms share the space.", "Our own script averages the atoms' charges, and gives any maximum of the density on a bond between two like atoms of a non-metal or metalloid to those atoms.", "Electrons between the atoms, as in an electride, count as an atom's unless the density has a maximum there.", "The values leave out spin–orbit coupling."], "structure": {"cell": {"a": 4.341, "c": 23.402}, "sites": [["Y", "3a", 0, 0, 0], ["Au", "6c", 0, 0, 0.4271], ["Zn", "6c", 0, 0, 0.1409], ["Ga", "6c", 0, 0, 0.2576]], "relaxed_in": "r²SCAN", "starting_structure": "a calculated one from the Alexandria database"}, "values": {"mean_charges_e": {"Y": 1.73, "Au": -1.05, "Zn": 0.28, "Ga": -0.09}, "mean_basin_volumes_Å3": {"Y": 16.2, "Au": 23.9, "Zn": 14.0, "Ga": 17.7}}, "ground_state": {"method": "r²SCAN", "program": "our DFT code", "energy_above_hull_meV_per_atom": 84, "magnetic_order": "none"}, "run_times": {"this_property": ["Our DFT code, r²SCAN single point with Bader charges (7 atoms, 864 k-points): 16 s on 4 vCPUs (AMD EPYC)."]}}